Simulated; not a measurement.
{"formula": "Ca3Ag8", "space_group": "Im-3m", "property": "dilute substitutional solute", "of": {"solute": "Si"}, "method": {"name": "r²SCAN supercell, relaxed in a fixed cell and corrected for its strain", "program": "dft", "known_error": "In pure non-magnetic metals, plain r²SCAN missed 22 measured heats of solution by 0.13 eV on average and up to 0.5, 32 changes of volume by 0.6 Å³ and up to 3.8, with transition metals' the worst, and 18 bindings with a vacancy by 0.07 eV and up to 0.2, and all three heats at saturation were 0.3 to 0.7 eV too high; no compound was checked."}, "notes": ["One atom of Si took the place of one of Ag or Ca in a supercell of 66 atoms that repeats every 9.9 Å, and the atoms were relaxed in the fixed cell. Each of three unlike sites was calculated.", "An element's sites are numbered in the order in which the structure lists them."], "caution": "Some of these results are doubtful; see the notes after them.", "values": {"replaces": "Ag", "site": ["Ag", "8c", 0.25, 0.25, 0.25], "heat_of_solution_from_its_element_eV": -0.13, "chemical_potential_of_the_replaced_atom_for_that_heat_from_its_element_eV": -0.1, "heat_of_solution_at_saturation_eV": 0.46, "change_of_volume_Å3_per_solute_atom": -7.5}, "structure": {"cell": {"a": 9.919}, "sites": [["Ca", "12e", 0.2825, 0, 0], ["Ag", "8c", 0.25, 0.25, 0.25], ["Ag", "24h", 0, 0.3393, 0.3393]], "relaxed_in": "r²SCAN", "starting_structure": "a calculated one from the Materials Project"}, "ground_state": {"method": "r²SCAN", "program": "dft", "energy_above_hull_meV_per_atom": 38, "magnetic_order": "none"}, "notes_on_the_results": {"notes": ["Its heat of solution on Ag1 is −0.13 eV, counted from Si (space group Fd-3m), so dissolving it gives off heat. By these energies the host lies above a mixture of other phases, and so can't grow in equilibrium. The conditions that those would set stand in for its growth, with a chemical potential, counted from the element at 0 K, of −0.10 eV for Ag. The heat would be 0.21 eV on Ag2 and 1.41 eV on Ca. At saturation the heat on Ag1 is 0.46 eV, with chemical potentials, counted from the elements at 0 K, of −0.59 eV for Si and −0.10 eV for Ag, in equilibrium with solid CaAg₂ from the Materials Project, solid Ca₂Ag₇ from the Materials Project and solid Ca₃AgSi₃ (structure by analogy). That heat depends on how stable solid Ca₃AgSi₃ really is, for which only a predicted structure was used. The higher the heat at saturation, the less dissolves. The host lies 38 meV per atom above its competing phases of other formulas, and is taken as level with them for the chemical potentials, which is a convention: setting them by the host and some of those phases could move a heat by many times that much.", "With the Si on Ag1, relaxing moves the nearest atoms: 6 Ag by 0.07 Å inwards. The Si stays on the site, and as nearest neighbours has 6 Ag at 2.71 Å. By the cell's stress and the host's bulk modulus, each atom of Si would shrink the crystal by 7.5 Å³, or 34% of a mean atom's volume. This state has no moments, and no run started with one on the solute.", "On Ag2 the Si would change the volume by −4.4 Å³, and has 8 Ag at 2.60 to 3.32 Å and 2 Ca at 3.09 Å. On Ca it would change the volume by −16.0 Å³, ends 0.71 Å off the site, and has 6 Ag at 2.67 to 3.02 Å.", "No site between the atoms was calculated. Each cell was relaxed again after the Si had been pushed 0.3 Å off its place, so that no symmetry could hold it. That lowered the cell's energy by 0.05 eV for the lone Si on Ca, and the results above are for that form. A lower form may still have been missed. Zero-point motion and the entropy of vibrations are left out."]}, "run_times": {"this_property": ["Choice of a supercell: 2 s on 16 vCPUs (AMD EPYC).", "r²SCAN single point (22 atoms, 300 k-points): 1.8 min on 4 vCPUs (Intel Xeon Platinum 8488C).", "r²SCAN single point, 10 runs: from 31 s (22 atoms, 300 k-points) to 7.0 min (66 atoms, 100 k-points) on 16 vCPUs, summing to 26 min.", "r²SCAN relaxation in a fixed cell, 10 runs (66 atoms, 16 k-points): from 43 s to 2.2 min (both of those: 5 steps) on 16 vCPUs, summing to 14 min.", "Together these used 11 vCPU-hours.", "Its runs, timed or not, include those on the perfect crystal, but not any shared ones behind its elements' energies and its competing phases."]}}